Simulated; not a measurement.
{"formula": "Cm2H4Te", "space_group": "R-3m", "property": "band gap", "method": {"name": "HSE06, without phonons or spin–orbit coupling, but for the values that name the coupling", "program": "dft", "known_error": "We have no test on such magnets, and in our tests on four magnetic dioxides of actinides HSE06 missed the measured gap by 0.3 eV on average."}, "notes": ["Whether the gap is direct is judged in the zone of the magnetic cell, which is twice as large as the crystal's primitive cell and folds its bands.", "That is with the moments along c, and is only an estimate, since a magnet's band edges may be other states in the two methods.", "The remaining notes are on the crystal's structure and ground state.", "Nearly all the compounds of Cm from which the hull is built are copies of like elements' compounds, so a missing competing phase is likelier than usual.", "r²SCAN can choose the wrong magnetic order, or give one to a crystal that really has none."], "values": {"band_gap_eV": 2.06, "gap_type": "indirect", "least_direct_gap_eV": 2.56, "band_gap_with_spin_orbit_eV": 1.93}, "structure": {"cell": {"a": 3.934, "c": 23.079}, "sites": [["Cm", "6c", 0, 0, 0.237], ["H", "6c", 0, 0, 0.1381], ["H", "6c", 0, 0, 0.4361], ["Te", "3a", 0, 0, 0]], "relaxed_in": "r²SCAN", "starting_structure": "a guess, made by putting other elements into a known structure and scaling its cell"}, "ground_state": {"method": "r²SCAN", "program": "dft", "energy_above_hull_meV_per_atom": 10, "band_gap_eV": 1.66, "band_gap_with_spin_orbit_eV": 1.53, "magnetic_order": "antiferromagnetic"}, "notes_on_the_results": {"notes": ["The gap with spin–orbit coupling is HSE06's, less the 0.13 eV that the coupling takes from the gap in r²SCAN on this structure."]}, "run_times": {"this_property": ["HSE06 single point with band energies (14 atoms, 48 k-points, bands at 8 k-points, spin-polarised): 4.0 min on 16 vCPUs (Intel Xeon).", "PBEsol+U single point (14 atoms, 12 k-points, spin-polarised): 8 s on 4 vCPUs (Intel Xeon).", "HSE06 single point (14 atoms, 48 k-points, spin-polarised): 1.9 min on 16 vCPUs (Intel Xeon).", "Together these used 95 vCPU-minutes."]}}